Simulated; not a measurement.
{"formula": "KHoP4O12", "space_group": "C2/c", "property": "electric field gradients and quadrupole couplings", "method": {"name": "r²SCAN", "program": "our DFT code", "known_error": "In our tests on 74 crystals, 83 quadrupole couplings of various elements lay typically 10% from the measured ones, and within 25% four times in five, though small ones can be far off."}, "notes": ["The gradients are for atoms at rest. Vzz is the tensor's principal value of largest size. A coupling is the size of eQVzz/h, for the isotope's tabulated quadrupole moment Q (Stone, IAEA, INDC(NDS)-0833, 2021). A site's number counts its element's sites in the structure's order.", "Any hyperfine field from the 4f moments of Ho is left out.", "The remaining notes are on the crystal's structure and ground state.", "Ho is calculated as trivalent, with its 4f electrons held in the core, so their moment and levels are left out. Its PAW file is pslibrary's, regenerated with an added f projector that was set by agreement with VASP.", "The gap in r²SCAN is usually too narrow, but the 4f levels that are left out, above all Pr's and Tb's, can really lie inside a wide gap, and make the real one narrower still."], "caution": "Some of these results are doubtful; see the notes after them.", "values": {"sites": {"K": {"Vzz_1e21_V_per_m2": -1.5, "asymmetry": 0.34, "Vzz_axis": "along b", "isotope": "39K", "quadrupole_coupling_size_MHz": 2.18, "highest_NQR_line_MHz": 1.11}, "Ho": {"Vzz_1e21_V_per_m2": null}, "P1": {"Vzz_1e21_V_per_m2": -7.42, "asymmetry": 0.67}, "P2": {"Vzz_1e21_V_per_m2": -7.94, "asymmetry": 0.6}, "O1": {"Vzz_1e21_V_per_m2": 8.57, "asymmetry": 0.13, "isotope": "17O", "quadrupole_coupling_size_MHz": 5.3, "highest_NQR_line_MHz": 1.58}, "O2": {"Vzz_1e21_V_per_m2": 13.5, "asymmetry": 0.25, "isotope": "17O", "quadrupole_coupling_size_MHz": 8.36, "highest_NQR_line_MHz": 2.48}, "O3": {"Vzz_1e21_V_per_m2": 13.7, "asymmetry": 0.44, "isotope": "17O", "quadrupole_coupling_size_MHz": 8.51, "highest_NQR_line_MHz": 2.47}, "O4": {"Vzz_1e21_V_per_m2": 8.67, "asymmetry": 0.34, "isotope": "17O", "quadrupole_coupling_size_MHz": 5.36, "highest_NQR_line_MHz": 1.57}, "O5": {"Vzz_1e21_V_per_m2": 8.68, "asymmetry": 0.36, "isotope": "17O", "quadrupole_coupling_size_MHz": 5.37, "highest_NQR_line_MHz": 1.57}, "O6": {"Vzz_1e21_V_per_m2": 8.76, "asymmetry": 0.21, "isotope": "17O", "quadrupole_coupling_size_MHz": 5.42, "highest_NQR_line_MHz": 1.61}}}, "structure": {"cell": {"a": 7.796, "b": 12.299, "c": 10.398, "beta": 111.1}, "sites": [["K", "4e", 0, 0.1837, 0.25], ["Ho", "4e", 0, 0.8809, 0.25], ["P", "8f", 0.0427, 0.3282, 0.9972], ["P", "8f", 0.2198, 0.4766, 0.4395], ["O", "8f", 0.0561, 0.2414, 0.6018], ["O", "8f", 0.0676, 0.429, 0.91], ["O", "8f", 0.0995, 0.3702, 0.4334], ["O", "8f", 0.1444, 0.01, 0.4176], ["O", "8f", 0.2135, 0.3003, 0.1149], ["O", "8f", 0.2195, 0.0289, 0.6796]], "relaxed_in": "r²SCAN", "starting_structure": "a calculated one from the Materials Project"}, "ground_state": {"method": "r²SCAN", "program": "our DFT code", "energy_above_hull_meV_per_atom": 0, "magnetic_order_without_4f_moments": "none"}, "notes_on_the_results": {"notes": ["In 10²¹ V/m², Vzz comes out as −3.2 (asymmetry 0.88) at Ho. That isn't given as a value, since the 4f electrons are frozen as a round shell, which leaves out their own gradient.", "Where the asymmetry is near 1, Vzz's sign and axis say little."]}, "run_times": {"this_property": ["Our DFT code, r²SCAN single point with electric field gradients (36 atoms, 100 k-points): 17 s on 16 vCPUs (AMD EPYC)."]}}